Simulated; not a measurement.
{"formula": "AgPtAsO6", "space_group": "P-31c", "property": "a calculation that gave no result", "of": {"calculation": "the phonons' Boltzmann equation", "settings": {"functional": "r2SCAN", "temperature": 300, "grain": 100}}, "method": {"name": "the phonons' Boltzmann equation, for the crystal as relaxed in r²SCAN", "program": "dft"}, "notes": ["The remaining notes are on the crystal's structure and ground state.", "Without a U, r²SCAN can turn an insulating oxide or halide with moments into a metal.", "r²SCAN can give a metal moments that are too large, or that the real one lacks, and can choose the wrong order."], "structure": {"cell": {"a": 5.041, "c": 9.232}, "sites": [["Ag", "2b", 0, 0, 0], ["Pt", "2c", "1/3", "2/3", 0.25], ["As", "2d", "2/3", "1/3", 0.25], ["O", "12i", 0.0185, 0.379, 0.6369]], "relaxed_in": "r²SCAN", "starting_structure": "a calculated one from the Alexandria database"}, "ground_state": {"method": "r²SCAN", "program": "dft", "energy_above_hull_meV_per_atom": 60, "magnetic_order": "antiferromagnetic"}, "notes_on_the_results": {"notes": ["The conductivity isn't settled, since in 2 of the first 2 pairs of displaced supercells the electrons settled with other magnetic moments than the crystal's at rest. The supercells have other k-points and another smearing than the ground state, which can change a metal's moments too."]}, "run_times": {"this_calculation": ["Drawing of randomly displaced supercells: 2 s on 4 vCPUs (AMD EPYC).", "r²SCAN single point, 4 runs (spin-polarised): from 42 s (54 atoms, 3×3×3 k-mesh) to 2.1 min (90 atoms, 18 k-points) on 16 vCPUs (AMD EPYC), summing to 5.1 min.", "Together these used 81 vCPU-minutes."]}}